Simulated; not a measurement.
{"formula": "Mg2CdSe3", "space_group": "Cc", "property": "point defect", "of": {"defect": "interstitial Se"}, "method": {"name": "HSE06 supercell at one k-point, with the atoms held where r²SCAN+rVV10 left them after a search in PBEsol, and corrected for its size", "program": "VASP 6.6.1, with our DFT code for the band gap and the permittivities, and pydefect 0.10.1 for the correction", "known_error": "This sort of defect wasn't checked systematically, but donors' levels deeper than 0.1 eV were 0.3 eV from measured ones on average, and anion vacancies' 0.5 eV; it binds localised holes less deeply than our study in r²SCAN, by up to 2 eV in the widest gaps."}, "notes": ["Charges from +4 to −2 were calculated, in a supercell of 48 atoms whose images lie 11.2 Å apart. There, at one mean-value k-point, away from Γ, VASP relaxed 23 defect structures with PBEsol, and then, with r²SCAN+rVV10, the best at each charge that the defect held. A relaxation stops, often at its first step in the second functional, once it is predicted to gain under 4 meV more in the first or 8 meV in the second, and that gain is counted. One that runs out of steps may have up to 50 meV left. The size correction (after Kumagai and Oba) uses a static permittivity of 7.5.", "VASP then ran HSE06 on six of the defect's structures and on the perfect cell, with the atoms held. Those are the states that were stable in r²SCAN or might become so, and the hybrid hasn't tested any other charge. The valence-band top is the perfect cell's highest level, moved by r²SCAN's step from its k-point to the true top, and the gap of 2.9 eV is HSE06's by our DFT code.", "The remaining notes are on the crystal's structure and ground state.", "The gap in r²SCAN+rVV10 is typically 20 to 30% too narrow, by our tests."], "caution": "Some of these results are doubtful; see the notes after them.", "values": {"host_band_gap_eV": 2.88, "stable_charges": [2, 0], "further_charges_may_be_stable": true, "transition_levels": [{"charges": "+2/0", "above_valence_band_eV": 0.67, "below_conduction_band_eV": 2.22}]}, "structure": {"cell": {"a": 7.327, "b": 12.691, "c": 7.33, "beta": 109.48}, "sites": [["Mg", "4a", 0, 0.0828, 0], ["Mg", "4a", 0.0017, 0.2488, 0.5], ["Cd", "4a", 0.0019, 0.415, 0.001], ["Se", "4a", 0.3707, 0.0874, 0.1184], ["Se", "4a", 0.373, 0.2552, 0.6287], ["Se", "4a", 0.385, 0.4168, 0.129]], "relaxed_in": "r²SCAN+rVV10", "starting_structure": "a calculated one from the Alexandria database"}, "ground_state": {"method": "r²SCAN+rVV10", "program": "our DFT code", "energy_above_hull_meV_per_atom": 17, "magnetic_order": "none"}, "notes_on_the_results": {"notes": ["As the Fermi level rises through the gap, the defect's charge goes from +2 to 0. (+2/0) lies 0.67 eV above the valence-band top and 2.22 eV below the conduction-band bottom. It takes more than one electron at once, but there the charge +1 lies 0.06 eV higher, so near that a negative U isn't shown. No negative state was found to be stable in the gap (though the crossing (0/−2) lies only 0.03 eV inside the conduction band).", "Counting from the valence-band top, the study from r²SCAN+rVV10's energies, in the same gap, has (+2/+1) at 0.62 eV; (+1/0) at 0.63 eV; (0/−1) at 2.74 eV. That study's energy at a charge of −1 isn't plain r²SCAN's, whose self-interaction tends to spread a carrier. The trapped hole's energy is taken from its orbital, as calculated in the same structure without that carrier.", "At a charge of 0, it has 1 Se at 2.40 Å, 1 Cd at 2.57 Å and 1 Mg at 2.74 Å, and one Se atom has moved 1.1 Å away from it. At a charge of +2, it has 3 Se at 2.46 to 2.95 Å, and one Mg atom has moved 2.5 Å away from it.", "With self-interaction taken out, the study in r²SCAN traps a hole 2.90 eV from the valence-band top, at a charge of −1. Methods can differ by half an eV or more on such a carrier, even on one structure.", "Only its likeliest places were calculated, so a lower one may have been missed. At a charge of +2 it has pushed one Mg so far that it may have taken that atom's site, and left that atom as the interstitial. The two may then cost less apart. Only the nearest neighbours are listed, so longer bonds may be left out.", "HSE06 often makes so wide a gap too narrow, by a few tenths of an eV or, in the widest, by over 2 eV, so levels may lie further from one edge or both than is given, and one just inside the true gap may be missed."]}, "run_times": {"this_property": ["Our DFT code, r²SCAN single point, 2 runs (12 atoms): 19 s (36 k-points) and 56 s (5×5×5 k-mesh) on 4 vCPUs (Intel Xeon).", "Our DFT code, r²SCAN single point with band energies, 2 runs (12 atoms, 36 k-points): 28 s (bands at 13 k-points) and 73 s (bands at 78 k-points) on 4 vCPUs (Intel Xeon).", "Our DFT code, HSE06 single point with band energies (12 atoms, 36 k-points, bands at 1 k-point): 2.1 min on 16 vCPUs (AMD EPYC).", "Our DFT code, r²SCAN single point with band energies (12 atoms, 4×4×4 k-mesh, bands at 4 k-points): 20 s on 4 vCPUs (AMD EPYC).", "Our DFT code, r²SCAN DFPT Γ-point phonons, permittivity and Born charges with their ground state (12 atoms, 60 k-points, further k-points of its own for the field's response): 1.8 min on 16 vCPUs (AMD EPYC).", "pydefect, finite-size charge corrections, 40 runs: 1 to 4 s each on 4 vCPUs (AMD EPYC), summing to 1.9 min.", "Its runs, timed or not, include those on the perfect crystal, and the semilocal search for the defect's structures."]}}